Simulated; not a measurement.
{"formula": "Ta3WIr4", "space_group": "Pmmm", "property": "relaxed structure and formation energy", "method": {"name": "r²SCAN", "program": "dft", "known_error": "On alloys and other crystals with few anions or none in our tests, it missed measured formation enthalpies by 0.05 eV per atom and volumes by 1.5% on average. Its competing phases and elements may have used any of our builds. Put on one zero, their energies agreed within 0.13 meV per atom in nine of ten, but about one magnetic run in fifty ended in another state."}, "notes": ["A learned potential took the relaxation's first steps, and DFT finished it. No distortion of lower symmetry was looked for, except any that an order of spins or orbitals brings, so the crystal may be unstable against one.", "The values with spin–orbit coupling rest on a further run, with no atom moved. All the others leave it out.", "The hull is built from a list of measured and predicted phases of these elements, in the same method. Most of those were relaxed by a learned potential and then loosely by DFT, which in a few left the potential's cell as it was.", "In our tests the cohesive energies of 22 transition metals missed by 0.4 eV per atom on average, and a compound carries its elements' errors in proportion.", "The states at the Fermi level are averaged over about 0.1 eV.", "A label such as Ta1 counts that element's sites, in the structure's order.", "The formation energy is relative to bcc Ta, bcc W and fcc Ir.", "Our list of phases has no other structure of this formula, so none was compared."], "values": {"formation_energy_eV_per_atom": -0.578, "energy_above_hull_meV_per_atom": 19, "cohesive_energy_eV_per_atom": 8.12, "band_gap_eV": 0.0, "states_at_fermi_level_per_eV_per_atom": 0.53, "unenhanced_sommerfeld_coefficient_mJ_per_K2_per_mol_of_atoms": 1.25, "density_g_per_cm3": 19.89, "volume_Å3_per_atom": 15.61, "magnetic_order": "none", "formation_energy_with_spin_orbit_eV_per_atom": -0.581, "band_gap_with_spin_orbit_eV": 0.0, "states_at_fermi_level_with_spin_orbit_per_eV_per_atom": 0.54, "dimensions_of_bonding": 3, "is_polar": false, "nearest_neighbours_Å": {"Ta–Ir": 2.72, "Ta–W": 2.77, "W–Ir": 2.78}, "neighbours": {"Ta1": "8 Ir (4 at 2.79 and 4 at 2.81 Å) and 4 Ta at 2.91 Å [cuboctahedron]", "Ta2": "8 Ir (2 at 2.72, 4 at 2.79 and 2 at 2.87 Å), 2 W at 2.77 Å and 2 Ta at 2.91 Å [cuboctahedron]", "W": "4 Ta at 2.77 Å and 8 Ir (4 at 2.78 and 4 at 2.79 Å) [cuboctahedron]", "Ir1": "8 Ta (4 at 2.79 and 4 at 2.87 Å) and 4 Ir at 2.85 Å [cuboctahedron]", "Ir2": "4 Ta at 2.72 Å, 4 W at 2.79 Å and 4 Ir at 2.82 Å [cuboctahedron]", "Ir3": "2 W at 2.78 Å, 6 Ta (4 at 2.79 and 2 at 2.81 Å) and 4 Ir (2 at 2.82 and 2 at 2.85 Å) [cuboctahedron]"}, "shortest_distances_of_other_pairs_Å": {"W–W": 3.87}, "lowest_mixture_of_other_formulas": [{"formula": "TaIr2", "space_group": "I4_1/amd", "share_of_atoms": 0.45, "formation_energy_eV_per_atom": -0.723, "structure_is_from": "our own calculations"}, {"formula": "TaIr", "space_group": "Cmcm", "share_of_atoms": 0.4, "formation_energy_eV_per_atom": -0.652, "structure_is_by_analogy": true}, {"formula": "TaW5", "space_group": "Cmmm", "share_of_atoms": 0.15, "formation_energy_eV_per_atom": -0.076, "structure_is_from": "Alexandria"}], "energy_above_that_mixture_meV_per_atom": 19}, "structure": {"cell": {"a": 3.874, "b": 4.003, "c": 8.051}, "sites": [["Ta", "1a", 0, 0, 0], ["Ta", "2r", 0, 0.5, 0.2622], ["W", "1c", 0, 0, 0.5], ["Ir", "1f", 0.5, 0.5, 0], ["Ir", "1h", 0.5, 0.5, 0.5], ["Ir", "2s", 0.5, 0, 0.2527]], "relaxed_in": "r²SCAN", "before_relaxation": {"source": "a calculated one from the Alexandria database", "space_group": "Pmmm", "cell": {"a": 3.901, "b": 4.028, "c": 8.094}, "sites": [["Ta", "1a", 0, 0, 0], ["Ta", "2r", 0, 0.5, 0.2617], ["W", "1c", 0, 0, 0.5], ["Ir", "1f", 0.5, 0.5, 0], ["Ir", "1h", 0.5, 0.5, 0.5], ["Ir", "2s", 0.5, 0, 0.2527]]}}, "notes_on_the_results": {"notes": ["The TaIr in the mixture lies 11 meV per atom below a measured form, which is in space group Pmma (COD 1523600).", "The relaxed crystal is itself among the listed phases, one from Alexandria.", "No lower state came from starting with parallel or opposed spins."]}, "run_times": {"relaxation_and_ground_state": ["The learned potential PET-MAD, first guess at the structure, which DFT may not use (8 atoms): 16 s on 4 vCPUs (AMD EPYC).", "r²SCAN single point, 9 runs (8 atoms): from 9 s (252 k-points, light settings) to 21 s (700 k-points) on 4 vCPUs (AMD EPYC), summing to 1.9 min.", "r²SCAN single point, 5 runs (16 atoms, spin-polarised, light settings): from 11 s (126 k-points) to 14 s (144 k-points) on 16 vCPUs (AMD EPYC), summing to 63 s.", "r²SCAN relaxation, 2 runs (8 atoms): 9 s (294 k-points, 5 steps) and 12 s (700 k-points, 4 steps) on 16 vCPUs (AMD EPYC).", "r²SCAN single point with band energies (8 atoms, 392 k-points, bands at 296 k-points): 10 s on 16 vCPUs (AMD EPYC).", "r²SCAN single point with density of states (8 atoms, 144 k-points, 1,152-point k-mesh for the density of states): 21 s on 4 vCPUs (AMD EPYC).", "r²SCAN+SOC single point with density of states (8 atoms, 144 k-points, 1,152-point k-mesh for the density of states): 24 s on 16 vCPUs (AMD EPYC).", "Together these used 42 vCPU-minutes."]}}